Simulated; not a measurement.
{"formula": "K2RhS2", "space_group": "Immm", "property": "a calculation that gave no result", "of": {"calculation": "a fit to the energies of spin orders", "settings": {"transition": "Néel"}}, "method": {"name": "a fit to the energies of spin orders, for the crystal as relaxed in r²SCAN", "program": "The DFT code for the ground state"}, "notes": ["The remaining notes are on the crystal's structure and ground state.", "r²SCAN can choose the wrong magnetic order, or give one to a crystal that really has none."], "caution": "The crystal's structure or ground state is in some doubt; see the notes after the results.", "structure": {"cell": {"a": 3.606, "b": 7.151, "c": 9.35}, "sites": [["K", "4i", 0, 0, 0.3125], ["Rh", "2b", 0, 0.5, 0.5], ["S", "4g", 0, 0.2111, 0]], "relaxed_in": "r²SCAN", "starting_structure": "a calculated one from the Alexandria database"}, "ground_state": {"method": "r²SCAN", "program": "dft", "energy_above_hull_meV_per_atom": 30, "magnetic_order": "antiferromagnetic"}, "notes_on_the_results": {"notes": ["The calculation in r²SCAN gave no ordering temperature. The couplings were to be fitted to the energies of collinear orders. 14 runs were made, in cells of up to 20 atoms, of which 2 are left out, for moments that changed their sizes or directions. The k-meshes have 42 to 84 points. The order's distortion, which is averaged out of the structure, is left out of these runs too. It lowers the calculated order, so the model can understate that order's stability and its ordering temperature. That leaves too few to fix the couplings, so there are no values. Spins that turn over or change size with their order don't follow a Heisenberg model.", "The remaining notes are on the crystal's structure and ground state.", "In its magnetic order, a distortion strains the crystal by up to 0.3% and shifts atoms by up to 0.01 Å, which is averaged out in the structure that is given.", "Calculated moments can open a gap as narrow as this crystal's in one that is really a metal, as r²SCAN's do in TaSe₂, though a real gap may also be wider.", "The ground state leaves out spin–orbit coupling, which is strong on Rh, and can change or remove the moments, and with them the order and any gap."]}, "run_times": {"this_calculation": ["r²SCAN single point, 6 runs (20 atoms, spin-polarised): from 12 s (42 k-points) to 41 s (48 k-points) on 16 vCPUs (Intel Xeon), summing to 2.2 min.", "r²SCAN single point, 10 runs (10 atoms, spin-polarised): from 26 s (72 k-points) to 40 s (80 k-points) on 4 vCPUs (Intel Xeon), summing to 5.2 min.", "Together these used 57 vCPU-minutes."]}}